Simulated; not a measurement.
{"formula": "CsLi2SeBr", "space_group": "I4mm", "property": "spin–orbit splittings at the band edges", "method": {"name": "r²SCAN with spin–orbit coupling", "program": "dft", "known_error": "In our tests on 11 semiconductors with no atom heavier than tellurium, r²SCAN's split-off energies were typically 5% under the measured ones (in Carrier and Wei, arXiv:cond-mat/0403409), while its gaps are usually too narrow, and its spin splittings have had only one test against measurement (Sakano et al., arXiv:1205.3005)."}, "notes": ["The bands, and so the gap, were made self-consistent with spin–orbit coupling, with no atom moved.", "Coordinates of k are in the reciprocal axes of the conventional cell.", "The remaining notes are on the crystal's structure and ground state.", "The gap in r²SCAN+rVV10 is typically 20 to 30% too narrow, by our tests."], "values": {"r²SCAN_gap_without_the_coupling_eV": 3.84, "r²SCAN_gap_with_the_coupling_eV": 3.77, "valence_top_at": "Γ", "conduction_bottom_at": "zone-boundary point k = (0, 0, 1)", "valence_spin_splitting_meV": 0, "valence_spin_splitting_coefficient_α_eV_Å": "under 0.05", "conduction_spin_splitting_meV": 0, "conduction_spin_splitting_coefficient_α_eV_Å": "under 0.05"}, "structure": {"cell": {"a": 4.344, "c": 14.155}, "sites": [["Cs", "2a", 0, 0, 0], ["Li", "4b", 0, 0.5, 0.2317], ["Se", "2a", 0, 0, 0.6467], ["Br", "2a", 0, 0, 0.3414]], "relaxed_in": "r²SCAN+rVV10", "starting_structure": "a calculated one from the Alexandria database"}, "ground_state": {"method": "r²SCAN+rVV10", "program": "dft", "energy_above_hull_meV_per_atom": 63, "magnetic_order": "none"}, "notes_on_the_results": {"notes": ["Without the coupling, neither edge is a threefold level that lies clear of the other bands, so no split-off energy is given.", "Spins at the valence edge: the band's two branches lie within 1 meV of each other. Near Γ they have no splitting that is linear in k, or one with a coefficient under 0.05 eV Å.", "Spins at the conduction edge: the band's two branches lie within 1 meV of each other. Near the zone-boundary point k = (0, 0, 1) they have no splitting that is linear in k, or one with a coefficient under 0.05 eV Å. The fit gives about 0.019, which is too small to be resolved here."]}, "run_times": {"this_property": ["r²SCAN single point, 2 runs (5 atoms): 5 s (64 k-points) and 15 s (288 k-points) on 4 vCPUs (Intel Xeon).", "r²SCAN single point with band energies, 2 runs (5 atoms, 64 k-points): 4 s (bands at 13 k-points) and 16 s (bands at 54 k-points) on 4 vCPUs (Intel Xeon).", "r²SCAN+SOC single point with band energies (5 atoms, 64 k-points, with a search for the band edges over many further k-points): 9 s on 16 vCPUs (Intel Xeon).", "Together these used 5.1 vCPU-minutes."]}}